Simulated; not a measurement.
{"step": "cyclo[CH2CH2CH2CH2CH2]* → cyclo[CH2CH2CH2CH2CH]* + H*", "face": "RuAl(100)", "about": "Part of a network of reactions for the thermal atomic layer deposition of RuAl on itself. The slab was cut from the crystal at rev-vdW-DF2's lattice (a = 2.993 Å), and is 8.8 Å thick, with its lowest 57% of atoms held and Al outermost. In rev-vdW-DF2 it had the lowest surface energy of 8 endings of 5 low-index faces that aren't polar, each in its smallest cell, at chemical potentials midway between those of the film's equilibria with its two neighbouring solids. In rev-vdW-DF2's tests of this slab with Cl, CO and an adatom, a finer k-mesh than the energies' moved an energy of adsorption by up to 0.02 eV (0.9%), a wider cell (where the site was the same) by 0.02 eV (0.9%), and more held layers by 0.02 eV (1.2%), where the percentages are of those energies' mean size.", "method": "Plane-wave PAW DFT in our DFT code. rev-vdW-DF2 made the structures and vibrations, from starts that learned potentials proposed, and r²SCAN+rVV10, optB88-vdW and RPBE are single points on those structures. optB88-vdW is close kin to rev-vdW-DF2, so their agreement shows little, and RPBE has no dispersion, so it binds large fragments too weakly. A star marks what is adsorbed. Each fragment is alone in its cell on a clean face, where a film that grows is crowded and rough. Energies are electronic, with no zero-point energy unless they say so. The slab is Al48Ru36, with its lowest 48 atoms held, in a cell of 1.07 nm² by 27.5 Å, with a dipole correction. Its k-mesh is 2×2 shifted for structures and 3×3 for energies, which are extrapolated from a Gaussian smearing of 0.2 eV. Each energy had a search for lower electronic states. rev-vdW-DF2's also tested for a magnet, and the other methods have spin only where it found one. Wavenumbers are with the slab held still, so by the reduced mass the stretch of a bond to one of its atoms is too low, by up to about half where that atom is much the lighter. Reactants and products are each at their lowest found, and apart, from runs that aren't among those timed here. Free molecules and solids were relaxed in rev-vdW-DF2 too, in cells and meshes of their own, and each method has one cutoff for them and the slab. Atoms count as bonded within 1.22 times the sum of their covalent radii plus 0.1 Å, and hollows of different stacking aren't told apart.", "search": "The learned potential PET-MAD began 18 scans and 40 guesses with the bonds half made, and refined the lowest, which it also tried at 24 other places. Another learned potential climbed from 32 copies of the lowest tops. DFT tried 4 of the lowest paths, and a lower one may exist. Moves between sites and conformers are taken to be faster than the step. One calculator jumped between all these structures, which is the likely cause of any warning on its trajectory's energy.", "known_errors": ["Against 15 barriers of small molecules on Ru, Rh, Ir and NiAl, derived from measurements (three are those of functionals that match molecular beams, one of them RPBE), the mean absolute error was 0.41 eV (46% of the mean size) in rev-vdW-DF2, 0.50 (55%) in r²SCAN+rVV10, 0.35 (39%) in optB88-vdW and 0.16 (18%) in RPBE. On average rev-vdW-DF2 put the 7 from the gas 0.56 eV (77%) too low, the 5 splittings on the surface 0.29 eV (31%) too low and the 3 recombinations 0.28 eV (22%) too high. In rev-vdW-DF2, 29 differences between them of over 0.2 eV (0.87 on average) were 58% off, and 86% had the right sign. So rev-vdW-DF2 missed our pass mark (0.2 eV and 25%, with differences under 50% off and 85% right in sign). RPBE met it. Trends between faces are barely tested. No measured case had a halogen, a precursor or a large ligand, or was on Mo or a silicide.", "A random 162 steps were searched again on PET-MAD alone, about three times as hard and from another seed. In rev-vdW-DF2 its top was over 0.1 eV lower (about 14% of a typical barrier) in 24, and that much higher in 11. Only 10 of the lower ones were converged saddles that lead to the products, and those were at most 0.5 eV lower.", "As a test of the program alone, VASP made r²SCAN+rVV10 single points on the same structures for 1099 steps of smaller fragments without spin. Its barriers differed from our DFT code's by a mean 0.004 eV (0.6% of their mean size), and by at most 0.03."], "outcome": "The top is a saddle that was converged on DFT's forces, with a negative curvature along its mode. DFT relaxations from its two sides gave the structures before and after it. Those could stop at 0.05 eV/Å, so either may be a shelf and no true minimum.", "top_above_the_reactants_eV": {"rev-vdW-DF2": 1.23, "r²SCAN+rVV10": 1.25, "optB88-vdW": 1.32, "RPBE": 1.55, "range": "0.32 eV, 24% of their mean size (0.09 eV without RPBE)"}, "top_above_the_free_molecule_eV": {"rev-vdW-DF2": 0.82, "r²SCAN+rVV10": 0.85, "optB88-vdW": 0.84, "RPBE": 1.71, "range": "0.89 eV, 84% of their mean size (0.03 eV without RPBE)", "signs": "agree"}, "reaction_energy_eV": {"rev-vdW-DF2": 0.03, "r²SCAN+rVV10": 0.25, "optB88-vdW": -0.05, "RPBE": 0.17, "range": "0.30 eV, 240% of their mean size (0.30 eV without RPBE)", "signs": "differ"}, "rates": {"about": "By transition-state theory, at kT/h over the highest in free energy of the top and the two sides, with no tunnelling, diffusion or count of equivalent paths. Where two fragments meet, a constant is per site, and is to be multiplied by both coverages. The adsorbate's atoms vibrate harmonically on a rigid slab, with imaginary modes and those under 50 cm⁻¹ raised to that, which understates the entropy of what is loosely bound.", "°C": [200, 300, 400], "forward": {"rev-vdW-DF2_zero_point_change_to_the_top_eV": -0.18, "rev-vdW-DF2_prefactor_over_the_top_at_300_°C_per_s": "2.3e+11", "log10_rate_constant_per_s": {"rev-vdW-DF2": [0.1, 2.1, 3.5], "r²SCAN+rVV10": [-0.1, 1.9, 3.3], "optB88-vdW": [-0.9, 1.3, 2.8], "RPBE": [-3.3, -0.7, 1.1], "range": [3.4, 2.8, 2.4], "range_without_RPBE": [1.0, 0.8, 0.7]}}, "backward": {"rev-vdW-DF2_zero_point_change_to_the_top_eV": -0.02, "rev-vdW-DF2_prefactor_over_the_top_at_300_°C_per_s": "5.1e+12", "log10_rate_constant_per_s": {"rev-vdW-DF2": [0.1, 2.3, 3.9], "r²SCAN+rVV10": [2.2, 4.0, 5.3], "optB88-vdW": [-1.7, 0.8, 2.6], "RPBE": [-1.8, 0.7, 2.5], "range": [4.0, 3.3, 2.8], "range_without_RPBE": [3.9, 3.2, 2.7]}}, "from_the_gas": {"about": "Of an ideal gas that is trapped at every collision, and then either leaves or takes this step, on 15 sites a nm².", "collisions_per_site_and_s_at_10_Pa": [9600.0, 8800.0, 8100.0], "log10_chance_per_collision": {"rev-vdW-DF2": [-11.5, -10.1, -9.1], "r²SCAN+rVV10": [-11.8, -10.4, -9.3], "optB88-vdW": [-11.7, -10.3, -9.3], "RPBE": [-20.9, -17.9, -15.8], "range": [9.4, 7.8, 6.7], "range_without_RPBE": [0.3, 0.3, 0.2]}}}, "in_rev-vdW-DF2": {"apart": {"cyclo[CH2CH2CH2CH2CH2]*": "no bond to the slab", "cyclo[CH2CH2CH2CH2CH]*": "C to 1 Al", "H*": "H to 1 Al"}, "along_the_path": {"before": {"eV_against_the_top_on_the_structures_mesh": -1.21, "parting_C7–H9_Å": 1.11, "bonded": "no bond to the slab"}, "top": {"eV_against_the_top_on_the_structures_mesh": 0.0, "parting_C7–H9_Å": 1.54, "bonded": "C to 1 Al; H to 1 Al"}, "after": {"eV_against_the_top_on_the_structures_mesh": -1.1, "parting_C7–H9_Å": 2.62, "bonded": "C to 1 Al; H to 1 Ru"}}, "at_the_top": {"bonds_to_the_slab_Å": {"C7–Al(s)": [2.29], "H9–Al(s)": [1.76]}, "own_bonds_Å": {"C1–C4": 1.54, "C4–C7": 1.53, "C7–C10": 1.52, "C1–C13": 1.53, "C10–C13": 1.54}, "bader_charge_e": -0.7, "bader_charges_e": {"C1": 0.04, "C4": 0.04, "C7": -0.36, "C10": 0.03, "C13": 0.05}, "work_function_eV": {"clean": 3.36, "with_it": 3.03}, "largest_move_of_a_slab_atom_Å": 0.15, "wavenumbers_cm-1": "1278i 52 56 88 108 186 194 267 384 542 629 795 813 840 871 880 894 936 948 990 1013 1058 1111 1146 1172 1187 1230 1254 1276 1284 1293 1374 1404 1429 1443 1494 2571 2670 2892 2904 2933 2952 2983 2993 2996", "structure_Å": "C1 0.00 0.00 3.64; H2 0.31 -0.78 2.92; H3 -0.51 -0.51 4.46; C4 -0.88 1.03 2.92; H5 -1.55 0.53 2.17; H6 -1.58 1.53 3.61; C7 0.10 2.02 2.27; H8 -0.21 3.06 2.45; H9 0.24 1.25 0.94; C10 1.47 1.74 2.87; H11 2.12 1.17 2.14; H12 2.04 2.65 3.11; C13 1.23 0.81 4.07; H14 0.98 1.41 4.96; H15 2.10 0.18 4.32; Al(s) -0.06 2.77 0.11"}}, "notes": ["In RPBE the reactant lies above the free molecule at this structure, so that method's rates here mean little.", "No barrier was sought between the gas and its adsorbed state."], "run_times": ["a search for a fragment's poses with the learned potential PET-MAD (99 atoms): 489 s on 16 vCPUs (AMD EPYC).", "a search for a step's saddles with the learned potential PET-MAD (99 atoms): 1,556 s on 16 vCPUs (AMD EPYC).", "rev-vdW-DF2 search for a saddle and its ends in our DFT code, with the learned potential PET-MAD choosing the steps, 2 runs (99 atoms): 641 to 940 s each on 16 vCPUs (AMD EPYC).", "rev-vdW-DF2 relaxation of a slab in our DFT code (84 atoms): 28 s on 16 vCPUs (AMD EPYC).", "rev-vdW-DF2 single point on a slab in our DFT code, with a search for lower electronic states, 3 runs (84 to 99 atoms): 16 to 377 s each on 16 vCPUs (AMD EPYC).", "r²SCAN+rVV10 single point on a slab in our DFT code, with a search for lower electronic states, 2 runs (84 to 99 atoms): 105 to 166 s each on 16 vCPUs (AMD EPYC).", "optB88-vdW single point on a slab in our DFT code, with a search for lower electronic states, 2 runs (84 to 99 atoms): 30 to 44 s each on 16 vCPUs (AMD EPYC).", "RPBE single point on a slab in our DFT code, with a search for lower electronic states, 2 runs (84 to 99 atoms): 25 to 53 s each on 16 vCPUs (AMD EPYC).", "searches for saddles and their ends with a learned potential, and not DFT (99 atoms): 25 s on one shared H100.", "rev-vdW-DF2 force constants of an adsorbate by finite differences in our DFT code, 3 runs (99 atoms): 503 to 604 s each on 16 vCPUs (AMD EPYC)."]}